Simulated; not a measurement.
{"formula": "CoPSe", "space_group": "P2_1/c", "property": "band gap", "method": {"name": "HSE06, without phonons or spin–orbit coupling, but for the values that name the coupling", "program": "dft", "known_error": "In our tests on eight compounds of Cr, Fe, Co or Ni without moments, HSE06's gap was always wider than the measured one, by 0.5 to 2.3 eV, about as much as it lay above plain r²SCAN's."}, "notes": ["If this gap lies between the filled and the empty d levels of Co, HSE06 may overstate it, since in pyrite it sets such levels over 1 eV farther apart than GW does (Zhang and Jiang, 2021, Front. Chem. 9, 747972).", "HSE06's band edges were sought on its k-mesh, at points where the ground state's bands lie at or near their edges, and where its own levels pointed to a narrower gap. So a place that symmetry doesn't fix is usually taken from those bands, and is only rough.", "Coordinates of k are in the reciprocal axes of the conventional cell."], "values": {"band_gap_eV": 0.95, "gap_type": "indirect", "valence_top_at": "near k = (0.37, 0, −0.37)", "conduction_bottom_at": "near k = (0.52, 0.46, −0.45)", "least_direct_gap_eV": 1.53, "least_direct_gap_at": "near k = (0.37, 0.14, −0.34)", "band_gap_with_spin_orbit_eV": 0.94}, "structure": {"cell": {"a": 5.786, "b": 5.572, "c": 5.731, "beta": 104.89}, "sites": [["Co", "4e", 0.2349, 0.0142, 0.2462], ["P", "4e", 0.1357, 0.1251, 0.8602], ["Se", "4e", 0.3453, 0.6244, 0.1564]], "relaxed_in": "r²SCAN", "starting_structure": "a calculated one from the Alexandria database"}, "ground_state": {"method": "r²SCAN", "program": "dft", "energy_above_hull_meV_per_atom": 0, "band_gap_eV": 0.3, "magnetic_order": "none"}, "notes_on_the_results": {"notes": ["The gap with spin–orbit coupling is HSE06's, less the 0.01 eV that the coupling takes from the gap in r²SCAN on this structure."]}, "run_times": {"this_property": ["HSE06 single point with band energies (12 atoms, 90 k-points, bands at 8 k-points): 50 s on 16 vCPUs (Intel Xeon).", "HSE06 single point (12 atoms, 90 k-points): 43 s on 16 vCPUs (Intel Xeon).", "r²SCAN+SOC single point with band energies (12 atoms, 90 k-points, with a search for the band edges over many further k-points): 24 s on 16 vCPUs (Intel Xeon).", "Together these used 31 vCPU-minutes.", "Of these, the runs added for a study of the band edges with spin–orbit coupling (methods run: r²SCAN+SOC) used 6.4 vCPU-minutes.", "A calculation may also rest on runs that weren't added for it."]}}